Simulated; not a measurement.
{"formula": "Sr4Te2SeS", "space_group": "P2/m", "property": "electronic permittivity and Born charges", "method": {"name": "HSE06 perturbation theory, with the ions held, on the structure from r²SCAN+rVV10", "program": "dft", "known_error": "In our tests of HSE06 on 19 crystals without moments, the electronic permittivity was typically 2% from the measured one, and at worst 35% too low."}, "notes": ["The indices and the reflectance, at normal incidence, hold well below the gap and above the vibrations, and the polarisability is by Clausius and Mossotti's relation. A single permittivity is a mean over directions, and the single index and the reflectance follow from the mean electronic permittivity. The principal indices are listed lowest first, and the birefringence is their spread.", "Tensors have x along a and y in the plane of a and b, and a Born tensor is that of the atom at its site's listed position, with a row for each direction of the field. An element's sites are numbered in the structure's order.", "The structure's stability wasn't tested in HSE06.", "The values leave out spin–orbit coupling.", "The remaining notes are on the crystal's structure and ground state.", "The gap in r²SCAN+rVV10 is typically 20 to 30% too narrow, by our tests.", "With spin–orbit coupling a gap in r²SCAN+rVV10 is usually too narrow, so it needn't be nearer the real one than the gap without."], "caution": "Some of these results are doubtful; see the notes after them.", "structure": {"cell": {"a": 7.82, "b": 4.514, "c": 7.861, "beta": 109.36}, "sites": [["Sr", "2m", 0.2478, 0, 0.7316], ["Sr", "2n", 0.2606, 0.5, 0.2706], ["Te", "1a", 0, 0, 0], ["Te", "1e", 0.5, 0.5, 0], ["Se", "1f", 0, 0.5, 0.5], ["S", "1g", 0.5, 0, 0.5]], "relaxed_in": "r²SCAN+rVV10", "starting_structure": "a calculated one from the Alexandria database"}, "values": {"electronic_permittivity": 4.93, "refractive_index": 2.22, "principal_refractive_indices": [2.213, 2.223, 2.224], "birefringence": 0.011, "reflectance_below_the_gap": 0.144, "electronic_polarisability_Å3_per_formula_unit": 35.4, "electronic_permittivity_tensor": [[4.94, 0, 0], [0, 4.95, 0], [0, 0, 4.9]], "born_charges_e": [{"site": "Sr1", "mean": 2.36, "tensor": [[2.34, 0, 0.02], [0, 2.36, 0], [0.02, 0, 2.38]]}, {"site": "Sr2", "mean": 2.37, "tensor": [[2.37, 0, -0.01], [0, 2.35, 0], [-0.01, 0, 2.39]]}, {"site": "Te1", "mean": -2.25, "tensor": [[-2.25, 0, 0.01], [0, -2.23, 0], [0.01, 0, -2.26]]}, {"site": "Te2", "mean": -2.23, "tensor": [[-2.2, 0, -0.02], [0, -2.23, 0], [-0.01, 0, -2.25]]}, {"site": "Se", "mean": -2.42, "tensor": [[-2.4, 0, -0.01], [0, -2.43, 0], [-0.02, 0, -2.44]]}, {"site": "S", "mean": -2.56, "tensor": [[-2.56, 0, 0.01], [0, -2.53, 0], [0.01, 0, -2.6]]}]}, "ground_state": {"method": "r²SCAN+rVV10", "program": "dft", "energy_above_hull_meV_per_atom": 32, "magnetic_order": "none"}, "notes_on_the_results": {"notes": ["Those differ slightly, which adds to the error of any difference between the runs, and can by itself fail a check.", "The field's k-mesh was a little too coarse. So HSE06's response is corrected by two thirds of the change that r²SCAN shows from that mesh to a converged one, since HSE06's electronic permittivity changed by about that share in our tests. Uncorrected, the mean electronic permittivity is 4.82."]}, "run_times": {"this_property": ["HSE06 single point (8 atoms, 16 k-points): 22 s on 16 vCPUs (Intel Xeon).", "HSE06 DFPT permittivity and Born charges with their ground state (8 atoms, 16 k-points): 6.0 min on 16 vCPUs (Intel Xeon).", "r²SCAN DFPT permittivity and Born charges with their ground state (8 atoms, 16 k-points): 42 s on 4 vCPUs (AMD EPYC).", "r²SCAN DFPT permittivity and Born charges with their ground state (8 atoms, 54 k-points, further k-points of its own for the field's response): 30 s on 16 vCPUs (Intel Xeon).", "Together these used 1.9 vCPU-hours."]}}